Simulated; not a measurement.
{"kind": "the pinning of a ferroelectric domain wall by a point defect", "material": "AlN", "phase": "wurtzite (P6₃mc), whose non-polar parent has flat hexagonal layers. That phase is assumed, and needn't be the stable one, nor switch in practice", "condition": "on its own relaxed lattice", "wall": "180° wall on (21-30), an IDB* with a kink every 2½ cells, whose step moves those kinks", "defect": "Sc in place of Al, neutral", "site": "at (0.333, 0.667, 0) of the non-polar parent's cell", "method": "Plane-wave PAW DFT at 0 K, with no applied field and no zero-point energy, in our DFT code, whose builds are named with the runs below. The main method is r²SCAN+rVV10, on whose forces the structures were relaxed. The periodic cell has 324 sites and two walls, and is 27 Å long. Its vectors are held at the clean cell's, midway through a step. The defect repeats every 8.2 Å along the wall, one to 123 Å², and every energy is for that area. One wall was put at 8 places, 1.0 Å apart. At each, the defect began on its own site, wherever the switching had carried that, and its diffusion wasn't searched. Deep in a domain the defect lies 8.5 Å or more from either wall. Each time DFT relaxed it, the learned potential PET-MAD then relaxed 11 shaken copies, and DFT tried the lowest other forms that it found, and those from the wall's other places, if any. A wall's stated distance leaves out any slide or lean of under a fifth of a step. At its lowest place, the host's moves and any empty site count from a clean cell whose wall lies only about there, which can shift them by 0.1 Å or more. A climbing elastic band joins each place to the next. It began on the clean wall's path, and on another too where PET-MAD found a lower one from other orders of the moving rows. The values in r²SCAN, PBEsol, LDA and HSE06 are single points on the main method's structures, stretched to each one's own lattice, which tend to agree better than separate relaxations would. Our DFT code's energies are on a shifted 2×2×1 k-mesh, at a cutoff of 540 eV (510 in HSE06). Its search for lower electronic states was on for each of those points, which were closed shells, without spin.", "numerical_checks": "For 55 cases in AlN, GaN and ZnO, a cell of 1.5 or 2 times the area, with longer columns, changed 54 bindings by 0.012 eV on average (7% of their mean size, and 0.15 eV at most, though some under 0.04 eV rose by half or more), and one by 0.22 eV, or 46% (GaN's N vacancy with a charge of +3, which took another form in the wider cell). But the barrier through the defect, less the clean wall's, fell in 46 of the 47 that have one, on average by about 100% of its mean size, and in nine enough to change its sign. For three defects in PbTiO₃, at 2.25 times the area, those two changes were 27% and 87%. For six at HfO₂'s Pbca wall, at twice the area, they were 7% and 104%, and for a charged vacancy the second changed sign. At another of HfO₂'s (010) walls three bindings fell by 8 to 38%, most for a charged vacancy that had held the wall partway through a step. So barriers, and such bindings, hold only for the cell that is named. Other walls of fluorites, and the niobates, hadn't been compared so. In 16 cases VASP's bindings on the same structures differed by 4% on average. Three times as many shaken copies changed none of 15 defects in AlN, HfO₂ and PbTiO₃ by over 1 meV, but shakes can miss a lower form altogether. Only fluorites can have had such starts, and the method says if they did. ", "series": ["The 180° wall on (21-30), an IDB* with a kink every 2½ cells, whose step moves those kinks, in AlN, on its own relaxed lattice, with a defect at (0.333, 0.667, 0) of the non-polar parent's cell, in a supercell of 324 sites, changing the defect", "The 180° wall on (21-30), an IDB* with a kink every 2½ cells, whose step moves those kinks, in AlN, with Sc in place of Al, neutral, at (0.333, 0.667, 0) of the non-polar parent's cell, changing the cell's width"], "lab_check": "No measured barrier or binding energy was found, nor any directly measured wall energy, so those are unchecked. The main method met five of six marks on walls' structure and gap, which were set beforehand. At GaN's (10-10) wall one domain's Ga layers lie 7.5 pm along c from the other's N layers, against a measured 8 ± 1 (7% less), and the wall expands by 4.7 pm, against 0 ± 4, which is the miss (1.7% of the planes' spacing; Labat et al., doi:10.1021/acsnano.5b03857). That plane is lower than (11-20), as is seen. The gap there is unchanged within 0.4%, where luminescence suggests a fall of 0.55% (arXiv:1607.04036). That met its mark only barely, so small changes of a gap shouldn't be trusted. In GaN with 31% Sc, the steps between facing columns are 2% larger for the metals, and 15% smaller for N, than those imaged in a film that its authors modelled at that share (arXiv:2312.08645).", "frame": "The wall lies in the xy plane, with the domain A above it and B below, and a step moves it upwards, so that B grows. From the non-polar parent, A's cations are shifted against its anions towards +x, and B's towards −x, and at a 90° wall both towards +z as well. A row is a line of atoms along x.", "meanings": "The binding energy is how far the lowest of the wall's places lies below the defect deep in the domain that it prefers. It's about zero or negative for a defect that repels the wall. The highest climb is the largest rise from any place to a later one as the wall passes, where steps beyond those calculated are taken to have the clean barrier.", "binding_energy_eV": {"r²SCAN+rVV10": 0.08, "r²SCAN": 0.073, "PBEsol": 0.09, "LDA": 0.096, "HSE06": 0.083}, "energy_deep_in_B_less_that_deep_in_A_eV": {"r²SCAN+rVV10": 0.0, "r²SCAN": 0.0, "PBEsol": 0.0, "LDA": 0.0, "HSE06": 0.0}, "clean_wall's_barrier_eV": {"r²SCAN+rVV10": 1.518, "r²SCAN": 1.519, "PBEsol": 1.397, "LDA": 1.448, "HSE06": 1.497}, "barrier_of_the_step_through_the_defect_upwards_and_downwards_eV": {"r²SCAN+rVV10": [1.288, 1.297], "r²SCAN": [1.293, 1.302], "PBEsol": [1.187, 1.195], "LDA": [1.227, 1.235], "HSE06": [1.271, 1.28]}, "highest_climb_to_pass_the_defect_upwards_and_downwards_eV": {"r²SCAN+rVV10": [1.685, 1.618], "r²SCAN": [1.678, 1.619], "PBEsol": [1.555, 1.487], "LDA": [1.617, 1.544], "HSE06": [1.658, 1.587]}, "agreement": "The methods agree on the sign of the defect's binding energy to the wall, and span 24% of the largest value. The methods agree on the sign of the barrier of the step through the defect, as the mean of its two directions, less the clean wall's, and span 9% of the largest value. The methods agree on the sign of the highest climb to pass the defect, in the harder direction, less the clean wall's barrier, and span 7% of the largest value.", "as_the_wall_passes": {"states": ["defect deep in A", "wall 3.4 Å below the defect", "top of band 1", "wall 2.4 Å below the defect", "top of band 2", "wall 1.4 Å below the defect", "top of band 3", "wall 0.3 Å below the defect", "top of band 4", "wall 0.7 Å above the defect", "top of band 5", "wall 1.7 Å above the defect", "top of band 6", "wall 2.7 Å above the defect", "top of band 7", "wall 3.7 Å above the defect", "defect deep in B"], "energies_eV": {"r²SCAN+rVV10": [0.0, -0.027, 1.503, 0.026, 1.455, -0.08, 1.413, -0.053, 1.234, -0.063, 1.562, 0.045, 1.605, 0.041, 1.559, -0.014, 0.0], "r²SCAN": [0.0, -0.028, 1.504, 0.026, 1.456, -0.073, 1.42, -0.046, 1.247, -0.055, 1.563, 0.044, 1.605, 0.04, 1.559, -0.014, 0.0], "PBEsol": [0.0, -0.021, 1.386, 0.018, 1.324, -0.09, 1.286, -0.074, 1.114, -0.082, 1.42, 0.03, 1.464, 0.03, 1.427, -0.011, 0.0], "LDA": [0.0, -0.022, 1.437, 0.02, 1.371, -0.096, 1.33, -0.079, 1.149, -0.087, 1.476, 0.033, 1.521, 0.032, 1.481, -0.011, 0.0], "HSE06": [0.0, -0.024, 1.483, 0.022, 1.425, -0.083, 1.39, -0.059, 1.212, -0.068, 1.529, 0.038, 1.575, 0.035, 1.532, -0.012, 0.0]}}, "in_r²SCAN+rVV10": {"clean_wall_energy_mJ_per_m2": 292, "single_domain": {"lattice_Å": {"a": 3.104, "c": 4.973}, "change_of_polarisation_as_the_wall_passes_by_Berry_phases_µC_per_cm2": 269.7}, "deep_in_A": {"Sc in place of Al": {"distances_to_the_nearest_counter_ions_Å": [2.04, 2.04, 2.04, 2.07, 2.95], "Bader_charge": 1.88}, "furthest_move_of_a_host_atom": "N, by 0.18 Å"}, "deep_in_B": {"Sc in place of Al": {"distances_to_the_nearest_counter_ions_Å": [2.04, 2.04, 2.04, 2.07, 2.95], "Bader_charge": 1.88}, "furthest_move_of_a_host_atom": "N, by 0.18 Å"}, "at_the_lowest_of_the_wall's_places": {"Sc in place of Al": {"distances_to_the_nearest_counter_ions_Å": [2.03, 2.03, 2.03, 2.12, 2.79], "Bader_charge": 1.89}, "furthest_move_of_a_host_atom": "N, by 0.20 Å"}}, "from_the_last_filled_level_to_the_first_empty_one_on_the_k-mesh_deep_in_A_deep_in_B_and_at_the_lowest_place_eV": {"r²SCAN+rVV10": [5.26, 5.26, 5.01], "HSE06": [6.16, 6.16, 5.96], "with_the_walls_and_no_defect": {"r²SCAN+rVV10": 5.4, "HSE06": 6.16}}, "structure_in_r²SCAN+rVV10": {"about": "The atoms within 3.9 Å of the defect at the lowest of the wall's places, in Å from it.", "atoms": ["Sc 0.000 0.000 0.000", "N -0.464 1.941 0.364", "N -0.467 -1.289 1.499", "N 0.103 -0.627 -1.931", "N 2.125 -0.004 -0.016", "Al 2.000 -0.606 -1.797", "N -2.788 0.011 0.018", "Al -2.328 1.820 0.342", "Al -2.332 -1.206 1.403", "Al 0.183 2.370 2.059", "Al 0.179 -2.967 1.040", "Al 0.179 -0.608 3.100", "Al 0.172 2.999 -1.014", "Al 2.662 -1.174 1.340", "Al 2.666 1.753 0.314", "Al -0.501 -2.337 -2.159", "Al -0.510 0.603 -3.156", "Al -2.964 -0.594 -1.780", "N -0.396 -3.483 -0.675", "N -0.414 1.164 3.388", "N 0.066 2.345 -2.788", "N 2.080 2.344 2.024", "N 2.076 -0.591 3.047", "N 2.072 -2.937 1.012", "N 2.084 2.941 -1.014"]}, "run_times": ["r²SCAN+rVV10 relaxation of the unit cell in our DFT code, with starts or steps proposed by the learned potential PET-MAD, and its Berry phases (4 atoms): 26 s on 8 vCPUs (AMD EPYC).", "r²SCAN+rVV10 relaxations and elastic bands of a clean wall in our DFT code, with starts or steps proposed by the learned potential PET-MAD (108 atoms): 710 s on 8 vCPUs (AMD EPYC).", "r²SCAN+rVV10 single points in our DFT code, with a search for lower electronic states (108 atoms): 142 s on 8 vCPUs (AMD EPYC).", "r²SCAN+rVV10 relaxations and elastic bands of the clean wall in the defect's cell, in our DFT code, with starts or steps proposed by the learned potential PET-MAD (324 atoms): 7,435 s on 16 vCPUs (AMD EPYC).", "r²SCAN+rVV10 relaxations of the defect with the wall at one place, in our DFT code, with starts or steps proposed by the learned potential PET-MAD, 10 runs (324 atoms): 200 to 364 s each on 16 vCPUs (AMD EPYC).", "r²SCAN+rVV10 relaxations in our DFT code, where the defect's forms at the wall's places differed, from each other's: 10 s on 16 vCPUs (AMD EPYC).", "r²SCAN+rVV10 elastic bands of one step of the wall, in our DFT code, with starts or steps proposed by the learned potential PET-MAD, 7 runs (324 atoms): 1,677 to 4,494 s each on 16 vCPUs (AMD EPYC, Intel Xeon).", "r²SCAN+rVV10 single points in our DFT code, with a search for lower electronic states, 2 runs (324 atoms): 766 to 2,906 s each on 16 vCPUs (AMD EPYC).", "r²SCAN relaxation of the unit cell in our DFT code, with starts or steps proposed by the learned potential PET-MAD, and its Berry phases (4 atoms): 22 s on 8 vCPUs (AMD EPYC).", "r²SCAN single points in our DFT code, with a search for lower electronic states, 2 runs (324 atoms): 575 to 2,771 s each on 16 vCPUs (AMD EPYC).", "PBEsol relaxation of the unit cell in our DFT code, with starts or steps proposed by the learned potential PET-MAD, and its Berry phases (4 atoms): 20 s on 8 vCPUs (AMD EPYC).", "PBEsol single points in our DFT code, with a search for lower electronic states, 2 runs (324 atoms): 520 to 846 s each on 16 vCPUs (AMD EPYC).", "LDA relaxation of the unit cell in our DFT code, with starts or steps proposed by the learned potential PET-MAD, and its Berry phases (4 atoms): 17 s on 8 vCPUs (AMD EPYC).", "LDA single points in our DFT code, with a search for lower electronic states, 2 runs (324 atoms): 422 to 744 s each on 16 vCPUs (AMD EPYC).", "HSE06 relaxation of the unit cell in our DFT code, with starts or steps proposed by the learned potential PET-MAD (4 atoms): 19 s on 8 vCPUs (AMD EPYC).", "HSE06 single points in our DFT code, with a search for lower electronic states, 2 runs (324 atoms): 206 to 382 s each on one H200."]}